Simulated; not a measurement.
{"formula": "Al(IO3)3", "space_group": "P6_3", "property": "Bader charges", "method": {"name": "r²SCAN, with Bader's analysis of the density", "program": "our DFT code", "known_error": "In our tests on over 100 crystals, our DFT code's and VASP's mean charges of an element differed by 0.01 e in the median, and by about 0.3 e at most, in perchlorates, where our DFT code's match a calculation with all the electrons."}, "notes": ["Sites are numbered by element in the order of the structure's list, and are given only where an element's atoms differ by 0.05 e or more.", "A Bader charge is not an oxidation state: in a salt it's usually smaller, and in an alloy it also counts how the atoms share the space.", "Our own script averages the atoms' charges, and gives any maximum of the density on a bond between two like atoms of a non-metal or metalloid to those atoms.", "The values leave out spin–orbit coupling.", "The remaining notes are on the crystal's structure and ground state.", "The gap in r²SCAN is typically 20 to 30% too narrow, by our tests."], "values": {"mean_charges_e": {"Al": 2.61, "I": 2.74, "O": -1.2}, "charges_of_unlike_sites_e": {"O1": -1.08, "O2": -1.28, "O3": -1.24}, "mean_basin_volumes_Å3": {"Al": 3.2, "I": 16.1, "O": 14.8}}, "structure": {"cell": {"a": 9.018, "c": 5.25}, "sites": [["Al", "2b", "1/3", "2/3", 0], ["I", "6c", 0.0226, 0.3355, 0.6416], ["O", "6c", 0.0423, 0.2161, 0.8982], ["O", "6c", 0.132, 0.5498, 0.7941], ["O", "6c", 0.1935, 0.7103, 0.2218]], "relaxed_in": "r²SCAN", "starting_structure": "a calculated one from the Materials Project"}, "ground_state": {"method": "r²SCAN", "program": "our DFT code", "energy_above_hull_meV_per_atom": 0, "magnetic_order": "none"}, "notes_on_the_results": {"notes": ["The remaining notes are on the crystal's structure and ground state.", "An estimate puts this formula's other structure higher. It rests on a stored DFT result in our DFT code's r²SCAN+rVV10, shifted by a fit to the scale of our DFT code's r²SCAN. Only the shift depends on a structure that a learned potential relaxed."]}, "run_times": {"this_property": ["Our DFT code, r²SCAN single point with Bader charges (26 atoms, 112 k-points): 41 s on 4 vCPUs (AMD EPYC)."]}}